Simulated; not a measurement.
{"formula": "Fe3PtAs8", "space_group": "P2/m", "property": "orbital make-up of the electronic states", "method": {"name": "r²SCAN, with Löwdin's projections of the states", "program": "our DFT code", "known_error": "In our tests on 61 crystals, our DFT code and VASP agreed within 0.05 eV on a centre and 1 point on a share nine times in ten, but another choice of orbitals often changes a share by 10 to 60% of itself, and typically moves a centre by 0.1 eV, or by 0.3 for an early metal's d and 0.7 for a metal's p."}, "notes": ["Our DFT code projects the states on free atoms' orbitals, made orthogonal by Löwdin's method, and our own script averages over energy, so counts and shares are approximate.", "A shell's centre is the mean energy of the middle 80% of its filled states, over all its element's atoms, and its marks are the means around their 10% and 90% points. Its count includes its share of the bonds, so a formally empty shell has one too.", "Energies are from the Fermi level, and states are counted down to −12 eV, or −17 for As 4s and As 4p. A shell may have gaps between its marks, so its centre is a mean and needn't be a level. Weight in a distant band can pull a mark far out, and the centre too.", "Densities of states are of both spins, and are converged to about 5%, except beside narrow peaks and in dips. Those at the Fermi level are averaged over about 0.1 eV, so beside a steep edge they take in its tail.", "The rest of the states lies in shells that aren't named, such as most elements' outer s, or in no orbital, as between the atoms. Most metals' empty p shells aren't projected on, so their neighbours' counts and shares take in part of that weight.", "These states are calculated without spin–orbit coupling, which would split Pt 5d.", "The remaining notes are on the crystal's structure and ground state.", "r²SCAN puts the magnetic metals Cr, Fe and Co too low in energy beside many of their compounds, so one that has been made can seem unstable, most of all where that element is among its competing phases.", "r²SCAN can give a metal moments that are too large, or that the real one lacks, and can choose the wrong order."], "values": {"filled_shells": {"Fe 3d": {"electrons_per_atom": 6.9, "centre_eV": -2.08, "lower_mark_eV": -4.2, "upper_mark_eV": -0.7}, "Pt 5d": {"electrons_per_atom": 8.7, "centre_eV": -4.41, "lower_mark_eV": -6.4, "upper_mark_eV": -2.2}, "As 4s": {"electrons_per_atom": 1.7, "centre_eV": -11.23, "lower_mark_eV": -13.5, "upper_mark_eV": -6.3}, "As 4p": {"electrons_per_atom": 3.4, "centre_eV": -3.73, "lower_mark_eV": -7.8, "upper_mark_eV": -1.2}}, "states_at_the_fermi_level_per_eV_per_atom": 0.18, "mean_states_per_eV_per_atom_in_ranges_from_the_fermi_level": {"−1.5 to 0 eV": 0.68, "−0.3 to 0 eV": 0.22, "0 to 0.3 eV": 0.25, "0 to 1.5 eV": 0.37}, "shares_at_the_fermi_level_percent": {"Fe 3d": 47, "As 4p": 41, "Pt 5d": 5, "As 4s": 4, "the rest": 4}, "states_at_the_fermi_level_per_eV_per_atom_of_its_element": {"Fe 3d": 0.34, "Pt 5d": 0.1, "As 4s": 0.01, "As 4p": 0.11}}, "structure": {"cell": {"a": 5.159, "b": 3.187, "c": 12.006, "beta": 89.83}, "sites": [["Fe", "1a", 0, 0, 0], ["Fe", "2n", 0.4964, 0.5, 0.7518], ["Pt", "1c", 0, 0, 0.5], ["As", "2m", 0.1867, 0, 0.6926], ["As", "2m", 0.1948, 0, 0.1826], ["As", "2n", 0.3158, 0.5, 0.9321], ["As", "2n", 0.333, 0.5, 0.4271]], "relaxed_in": "r²SCAN", "starting_structure": "a guess, made by putting other elements into a structure that a learned potential had relaxed, and scaling its cell"}, "ground_state": {"method": "r²SCAN", "program": "our DFT code", "energy_above_hull_meV_per_atom": 37, "magnetic_order": "ferrimagnetic", "kind_of_order_is_decided_in_this_method": false}, "notes_on_the_results": {"notes": ["Within 1.5 eV of the Fermi level the density of states, per eV and atom and averaged over about 0.1 eV, is highest (1.13) at −1.40 eV. Within 1.5 eV of the Fermi level it is lowest (0.17) at +0.60 eV."]}, "run_times": {"this_property": ["Our DFT code, r²SCAN single point with density of states (12 atoms, 231 k-points, 1,638-point k-mesh for the density of states, spin-polarised): 80 s on 16 vCPUs (AMD EPYC)."]}}